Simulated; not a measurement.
{"property": "XPS core-level shifts at a defect", "host": "monoclinic HfO₂", "formula": "HfO2", "space_group": "P2_1/c", "defect": "Lu on a site of Hf next to an interstitial Cu", "symbol": "Lu_Hf–Cu_i(-2)", "charge": -2, "series": ["Core-level shifts of Lu in monoclinic HfO₂", "Core-level shifts of Cu in monoclinic HfO₂", "Core-level shifts of the host's atoms around a guest on a site of Hf next to an interstitial Cu in monoclinic HfO₂"], "method": "Every value is calculated by DFT, and not measured, in the plane-wave PAW program VASP 6.6.1. The cell has 144 sites, on a lattice from r²SCAN in our DFT code, with one mean-value k-point, a cutoff of 410 eV, a finer grid for the density than usual and the PAW files Cu, Hf_sv_GW, Lu and O. The start is the lowest state of this charge in an earlier search of many sites, shapes and spins, in r²SCAN and HSE06. Its relaxation is in the meta-GGA r²SCAN, as a closed shell. That state's bonds, charges and core levels are used to choose at most three atoms, within 5.5 Å of the defect. On that structure, r²SCAN, the screened hybrid HSE06 and the GGA PBEsol give each one's binding energy as the difference of two total energies (ΔSCF), without and with a whole core hole. Its electron leaves the cell, the valence electrons relax, and the atoms and the other core electrons are held. The hole has no spin, and there is no spin–orbit coupling. Such an energy holds a constant of the PAW file, so only its shift is given, from a reference in the same supercell. Our own code aligns each cell with the perfect one by its far atoms' core levels, and takes out the potential of a charged defect's images, as Kumagai and Oba's point charges (Phys. Rev. B 89, 195205) in the crystal's calculated static permittivity. Bader charges are from critic2, with the smooth valence density summed in the whole density's basins, so they can differ from all-electron ones. The warm-ups start from neutral atoms' density, which in a charged cell draws a harmless warning from VASP's mixer (BRMIX).", "definitions": "A positive shift is to a higher binding energy. It's that between two peaks of one sample, with one Fermi level, in the limit of few defects. A defect that moves the Fermi level also moves all the peaks together, which isn't counted. A charged defect's own potential is counted, with no screening by free carriers or by a nearby defect of the other sign. The initial-state part is from the Kohn–Sham core level in the ground state, and the screening part is the rest, which is negative where the electrons screen the hole better than at the reference. The final state is the one that an SCF with a closed shell reached, and there are no satellites, widths or intensities. Few atoms lie beside a dilute defect, so a shift doesn't show that its peak could be seen. A small v is a vacancy.", "lab_check": "This method missed its lab check, whose mark was a mean miss of 25%. On 36 shifts of a host's atom with one or two known bonds changed, r²SCAN's mean miss was 0.63 eV, or 56% of the measured shifts' mean size (59% in HSE06 and 52% in PBEsol). Of the 34 that were measured at 0.3 eV or more, it gave 33 the right sign and 1 almost no shift, but it gave the smaller shift of Si–H in silicon the wrong sign. All are lines of O, C, Si, Ge or As, so no metal's line was checked, and none was measured at a lone defect in a bulk crystal. They are of the same bond at a surface, at an interface or in a film, where its strain, screening and charge differ. Our shift was too large in 13 of the 14 where our defect was charged (mostly O–H), and too small in 15 of the 22 where it was neutral. On 6 shifts between two forms of a guest, mostly in heavily doped or implanted samples, r²SCAN's mean miss was 2.55 eV (89%), with every sign right. Most of that miss is from two shifts in SiO₂ between forms of opposite charge, which it made about 2.5 times too large.", "known_error": "In our tests in r²SCAN, a cell about twice as large moved 35 shifts at 16 charged defects by a mean 0.02 eV (1.5% of their mean size) and at most 0.08, and 12 shifts at 6 neutral ones by a mean 0.04 eV (6%) and at most 0.15, at a deep defect in silicon. A cutoff of 600 eV with harder PAW files for the light elements moved 20 shifts by a mean 0.01 eV (0.7%). Like atoms' core levels in the perfect cells differ by up to 0.04 eV, and mostly by under 0.01, so a shift of under 0.1 eV means little. Searching 61 defects again, with three times the random moves, found a lower state at 7 of their 183 stable charges (4%).", "lines": [{"line": "Lu 4d", "atom": "Lu1", "which": "the defect's own Lu", "neighbours_in_r²SCAN": "7 O at 2.20 to 2.33 Å and 1 Cu at 2.60 Å", "Bader_charge_in_r²SCAN_e": 2.14, "against": "the line of Lu_Hf(-1) in the same crystal", "shift_eV": {"r²SCAN": -0.1, "HSE06": -0.08, "PBEsol": -0.14}, "agreement_between_methods": "The three methods don't settle the sign, as at least one is within 0.1 eV of zero. They span 0.06 eV, or 56% of their mean size.", "parts_in_r²SCAN_eV": {"initial_state": 0.09, "screening": -0.19}, "alignment_and_images_included_in_r²SCAN_eV": -0.07, "reference_sites_in_r²SCAN": [{"neighbours": "7 O at 2.14 to 2.33 Å", "Bader_charge_e": 2.2}]}, {"line": "Cu 2p", "atom": "Cu2", "which": "the defect's own Cu", "neighbours_in_r²SCAN": "4 O at 1.96 to 2.38 Å, 4 Hf at 2.55 to 2.79 Å and 1 Lu at 2.60 Å", "Bader_charge_in_r²SCAN_e": -0.04, "against": "the line of Cu_Hf(-3) in the same crystal", "shift_eV": {"r²SCAN": 2.14, "HSE06": 2.12, "PBEsol": 2.02}, "agreement_between_methods": "The three methods agree on the sign. They span 0.12 eV, or 6% of their mean size.", "parts_in_r²SCAN_eV": {"initial_state": 2.78, "screening": -0.64}, "alignment_and_images_included_in_r²SCAN_eV": 0.32, "reference_sites_in_r²SCAN": [{"neighbours": "4 O at 1.96 to 2.48 Å", "Bader_charge_e": 0.78}]}, {"line": "O 1s", "atom": "O4", "which": "the O whose bonds the defect changes most, or one of several such, which is on or near a site of its own, 2.1 Å from the nearest part of the defect", "neighbours_in_r²SCAN": "1 Cu at 2.07 Å, 2 Hf at 2.08 to 2.10 Å, 1 Lu at 2.20 Å and 1 O at 2.52 Å", "Bader_charge_in_r²SCAN_e": -1.29, "against": "the line of O on the same kind of site in the perfect crystal", "note": "With the hole the far atoms feel only part of the charge that they do of a hole in the perfect crystal (73% in PBEsol). So some charge may have fallen towards that hole, or another final state may lie close by, and this shift is less sure.", "shift_eV": {"r²SCAN": -0.91, "HSE06": -0.95, "PBEsol": -0.81}, "shift_from_the_mean_line_of_all_its_sites_eV": {"r²SCAN": -1.16, "HSE06": -1.21, "PBEsol": -1.05}, "agreement_between_methods": "The three methods agree on the sign. They span 0.14 eV, or 16% of their mean size.", "parts_in_r²SCAN_eV": {"initial_state": -0.5, "screening": -0.41}, "alignment_and_images_included_in_r²SCAN_eV": -0.32, "reference_sites_in_r²SCAN": [{"share": 0.5, "neighbours": "4 Hf at 2.14 to 2.25 Å", "Bader_charge_e": -1.36, "shift_from_the_mean_eV": 0.24}, {"is_this_atom's": true, "share": 0.5, "neighbours": "3 Hf at 2.04 to 2.14 Å", "Bader_charge_e": -1.3, "shift_from_the_mean_eV": -0.24}]}], "structure_in_r²SCAN": {"shape": "One Lu lies on a 7-fold site of Hf, with 7 O at 2.20 to 2.33 Å and 1 Cu at 2.60 Å. One Cu lies between the sites, with 4 O at 1.96 to 2.38 Å, 4 Hf at 2.55 to 2.79 Å and 1 Lu at 2.60 Å. Those two atoms are 2.60 Å apart.", "largest_force_eV_per_Å": 0.02, "triplet_above_the_closed_shell_at_this_structure_and_k_point_eV": 1.53, "nearest_and_most_shifted_atoms": {"columns": "atom, x, y and z (Å from the defect's middle), Bader charge (e), and initial-state shift (eV; Cu 2p, Hf 4f, Lu 4d and O 1s) from its own site in the perfect crystal, or for one of the defect's own atoms from its reference", "rows": ["Lu1 -1.241 0.026 0.384 +2.14 +0.09", "Cu2 1.241 -0.025 -0.384 -0.04 +2.78", "O3 0.088 -1.615 -0.381 -1.31 -0.09", "O4 0.420 1.386 0.882 -1.29 -0.50", "O5 -2.773 -1.216 1.373 -1.37 -0.46", "O6 -1.786 1.517 -1.161 -1.37 -0.49", "O7 -2.307 1.585 1.580 -1.35 -0.40", "O8 -0.340 -0.703 2.298 -1.31 -0.55", "O9 -2.275 -1.109 -1.363 -1.37 -0.45", "O10 2.416 -1.188 1.293 -1.37 -0.22", "O11 3.025 -1.224 -1.395 -1.35 -0.45", "Hf12 2.263 0.397 -2.681 +2.46 -0.83", "Hf13 1.821 2.475 -0.212 +2.47 -0.82", "Hf14 1.849 -2.697 -0.152 +2.61 -0.33", "O15 1.151 2.091 -2.192 -1.30 -0.38", "Hf16 3.953 -0.006 0.250 +2.56 -0.61", "O17 3.617 1.515 -1.189 -1.36 -0.65", "O18 5.239 -1.519 -0.425 -1.30 -0.57", "Hf19 4.521 -2.201 -2.355 +2.63 -0.58", "Hf20 4.472 3.005 -2.336 +2.64 -0.59"]}, "references": {"Cu_Hf(-3)": "One Cu lies 0.73 Å from a 7-fold site of Hf, with 4 O at 1.96 to 2.48 Å.", "Lu_Hf(-1)": "One Lu lies on a 7-fold site of Hf, with 7 O at 2.14 to 2.33 Å."}, "primitive_cell_Å": ["5.1136 0.0000 -0.0068", "0.0000 5.1816 0.0000", "-0.8647 0.0000 5.2237"], "supercell_matrix": [[-1, 2, -1], [1, 2, 1], [2, -1, -1]], "nearest_image_Å": 12.4}, "run_times": ["r²SCAN relaxation in VASP, with core levels and a triplet's single point, 3 runs (144 to 145 atoms): 1,121 to 3,014 s each on 16 vCPUs (AMD EPYC, Intel Xeon).", "r²SCAN relaxation of the perfect cell in VASP, with core levels (144 atoms): 401 s on 16 vCPUs (AMD EPYC).", "r²SCAN single point in VASP, and its Bader charges in critic2, 4 runs (144 to 145 atoms): 417 to 767 s each on 16 vCPUs (AMD EPYC).", "r²SCAN single points without a core hole and with each, in VASP, from a semilocal warm-up, 4 runs (144 to 145 atoms): 464 to 1,835 s each on 16 vCPUs (AMD EPYC).", "HSE06 single point without a core hole, in VASP, from a semilocal warm-up, 4 runs (144 to 145 atoms): 1,545 to 1,944 s each on 16 vCPUs (AMD EPYC, Intel Xeon).", "HSE06 single point with a core hole, in VASP, from a semilocal warm-up, 7 runs (144 to 145 atoms): 1,078 to 2,141 s each on 16 vCPUs (AMD EPYC, Intel Xeon).", "PBEsol single points without a core hole and with each, in VASP, from a semilocal warm-up, 4 runs (144 to 145 atoms): 318 to 1,064 s each on 16 vCPUs (AMD EPYC).", "PBEsol single point without a core hole, in VASP, from a semilocal warm-up (144 atoms): 178 s on 16 vCPUs (AMD EPYC)."]}